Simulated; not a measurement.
{"kind": "a ferroelectric domain wall's energy and its barrier to moving", "material": "ZrO₂", "phase": "the polar orthorhombic phase (Pca2₁), with its long axis a, its polar and spacer layers of oxygen stacked along b, and its polar axis c. Its non-polar parent is taken as the cubic fluorite", "condition": "a bulk crystal strained across its polar axis, by −2% in both directions, with c relaxed, as in a film", "wall": "180° wall on (100), with the tetragonal pattern reversed and the polar layers in register", "domains": "B is A under the operation (a,b,−c) about a cation's site of the cubic fluorite. The tetragonal pattern is the oxygen columns' alternating shift along a.", "route": "As the wall moves, the threefold oxygens pass through the cations' plane, into the next tetrahedron along c.", "method": "Plane-wave PAW DFT at 0 K, with no applied field and no zero-point energy, in our DFT code, whose builds are named with the runs below. The main method is r²SCAN+rVV10, on whose forces the structures were relaxed. The periodic cell has 120 sites and two walls, and is 52 Å long. Its first two vectors are the single domain's, and its third was free, under that domain's own stress, so that the energies are enthalpies. The two domains were joined at a plane and relaxed, from 1 start. The learned potential PET-MAD then relaxed 15 shaken or shifted copies of one wall, and DFT tried 2 of the other forms that it found. The step is a climbing elastic band of 7 images, on which one wall moves by 2.58 Å to its next like place, everywhere at once. PET-MAD relaxed 4 starting paths, and DFT 1 of them, with steps that the potential proposed. For those starts and steps, a rough term for long-range electric fields was added to the potential. All that was done again in r²SCAN and PBEsol, each from its own relaxed crystal. The values in LDA and HSE06 are single points on the main method's structures, stretched to each one's own lattice, which tend to agree better than separate relaxations would. Our DFT code's energies are on a 4×4×1 k-mesh through Γ, where the relaxations had it shifted, at a cutoff of 540 eV (510 in HSE06). Its search for lower electronic states was on for each of those points, which were closed shells, without spin. A real wall moves far more easily, by small nuclei and with the help of heat.", "numerical_checks": "In a few early wurtzites and PbTiO₃, VASP's wall energies and barriers on the same structures lay within 3% of these. In 19 walls a search three times as wide changed no energy by over 0.1%, and lowered no barrier by over 3.4 mJ/m² (7%). In short cells of 17 wurtzites and PbTiO₃ the RPA's wall energies lay 3 to 14% over r²SCAN's, and its barriers within 9%. In AgI, CuI and CuBr its energies were 25 to 290% higher, and its barriers up to 41%. In nine fluorites its energies lay within 3%, but for the Pbca wall's, which were about 10 mJ/m² (35 to 71%) lower, and its barriers were up to 54% higher. In longer cells GaN's values moved by under 1%, and the energy and barrier of PbTiO₃'s 90° wall by 1.5 and 11%.", "series": ["The 180° wall on (100), with the tetragonal pattern reversed and the polar layers in register, moving so that the threefold oxygens pass through the cations' plane, into the next tetrahedron along c, in bulk ZrO₂ that is strained across its polar axis, changing the biaxial strain"], "lab_check": "No measured wall energy, barrier or binding energy was found for HfO₂ or ZrO₂, so these values are unchecked. Of the first twelve 180° walls calculated in Hf₀.₅Zr₀.₅O₂, the main method's lowest is the one that is locally Pbca, which is the one that has been imaged (PMC8814215). That is a weak test, since earlier calculations agree. A preprint's line scans find more La at two of HfO₂'s walls than in the domains (arXiv:2603.15041), and our mark, set beforehand, was that La paired with a vacancy binds by over 0.05 eV at more than half of the walls. It does so at four of the six that were calculated, one of them by only 0.07 eV, and the other two give no binding, since the vacancy hops. That too is weak, as it tests only a sign, and our rule for telling a hop was settled after those runs.", "wall_energy_mJ_per_m2": {"r²SCAN+rVV10": 142.2, "r²SCAN": 161.9, "PBEsol": 144.5, "LDA": 146.5, "HSE06": 187.1}, "energy_of_the_higher_form_that_the_plain_join_relaxed_to_mJ_per_m2": {"r²SCAN+rVV10": 176.8, "LDA": 191.5, "HSE06": 217.1}, "barrier_to_one_step_mJ_per_m2": {"r²SCAN+rVV10": 38.8, "r²SCAN": 34.8, "PBEsol": 42.6, "LDA": 52.4, "HSE06": 38.1}, "agreement": "The methods agree on the sign of the wall's energy, and span 24% of the largest value. The methods agree on the sign of the barrier, and span 34% of the largest value.", "frame": "The wall lies in the xy plane, with the domain A above it and B below, and a step moves it upwards, so that B grows. From the non-polar parent, A's cations are shifted against its anions towards +x, and B's towards −x, and at a 90° wall both towards +z as well. A row is a line of atoms along x.", "in_r²SCAN+rVV10": {"single_domain": {"lattice_Å": {"a": 5.166, "b": 4.959, "c": 5.152}, "tensile_stress_GPa": {"a": -10.2, "b": -9.5, "c": 0.0}, "change_of_polarisation_as_the_wall_passes_by_Berry_phases_µC_per_cm2": 128.9}, "expansion_across_the_wall_pm": -5, "offset_of_A's_cation_lattice_from_B's_along_x_and_y_pm": [-15, 0], "rows_across_the_wall": {"columns": "element, height above the wall (Å), shift along x (Å) from the middle of its four cations in the cubic parent", "rows": ["O -7.8 0.613", "O -7.8 0.002", "O -5.2 0.623", "O -5.2 -0.001", "O -2.6 0.670", "O -2.6 -0.019", "O 0.0 1.288", "O 0.0 0.000", "O 2.6 -0.671", "O 2.6 0.019", "O 5.2 -0.623", "O 5.2 0.001", "O 7.7 -0.614", "O 7.7 -0.002"]}, "bonds_and_charges": {"about": "An ion's neighbours are the counter-ions within 1.27 times the mean of its three shortest bonds.", "in_a_domain": {"Zr": {"ions_by_number_of_neighbours": {"7": 4}, "shortest_mean_longest_bond_Å": [2.017, 2.143, 2.223], "least_and_most_Bader_charge": [2.69, 2.69]}, "O": {"least_and_most_Bader_charge": [-1.35, -1.34]}}, "within_2.9_Å_of_the_wall": {"O": {"least_and_most_Bader_charge": [-1.36, -1.32]}, "Zr": {"ions_by_number_of_neighbours": {"7": 4}, "shortest_mean_longest_bond_Å": [2.004, 2.154, 2.351], "least_and_most_Bader_charge": [2.68, 2.68]}}, "the_same_at_the_top_of_the_step": {"O": {"least_and_most_Bader_charge": [-1.35, -1.32]}, "Zr": {"ions_by_number_of_neighbours": {"6": 1, "7": 3}, "shortest_mean_longest_bond_Å": [1.992, 2.145, 2.372], "least_and_most_Bader_charge": [2.67, 2.68]}}}, "step": {"wall's_area_in_the_cell_Å2": 25.6, "images'_energies_meV": [0, 25, 55, 61, 61, 62, 55, 26, 0], "share_of_the_step's_dipole_by_formal_charges": [0.0, 0.14, 0.27, 0.37, 0.5, 0.64, 0.73, 0.86, 1.0], "furthest_move": "O, by 0.76 Å", "order": "The cell's 2 moving rows go partly out of step.", "field_that_would_tilt_every_image_below_the_start_to_first_order_MV_per_cm": 3.9}}, "in_r²SCAN": {"lattice_Å": {"a": 5.18, "b": 4.97, "c": 5.164}, "tensile_stress_GPa": {"a": -9.8, "b": -9.5, "c": 0.0}, "change_of_polarisation_as_the_wall_passes_by_Berry_phases_µC_per_cm2": 130.9}, "in_PBEsol": {"lattice_Å": {"a": 5.151, "b": 4.949, "c": 5.142}, "tensile_stress_GPa": {"a": -9.8, "b": -9.2, "c": 0.0}, "change_of_polarisation_as_the_wall_passes_by_Berry_phases_µC_per_cm2": 129.4}, "band_edges": {"about": "On the k-mesh, with the potentials lined up in the middles of the domains.", "r²SCAN+rVV10": {"gap_of_a_single_domain_eV": 4.371, "gap_of_the_cell_with_walls_eV": 4.188, "shifts_of_its_valence_and_conduction_edges_eV": [0.11, -0.08]}, "HSE06": {"gap_of_a_single_domain_eV": 5.497, "gap_of_the_cell_with_walls_eV": 5.318, "shifts_of_its_valence_and_conduction_edges_eV": [0.1, -0.08]}}, "structure_in_r²SCAN+rVV10": {"about": "The atoms within 5.5 Å of the plane where the domains were joined, in Å.", "cell": [[5.152, 0.0, 0.0], [0.0, 4.959, 0.0], [-0.066, -0.078, 51.572]], "atoms": ["Zr 0.095 -0.102 -4.981", "Zr 2.665 2.572 -5.309", "O 1.369 3.480 -3.827", "O 3.949 3.520 -3.919", "O -0.478 0.808 -3.133", "O 2.023 0.830 -4.511", "Zr 0.131 2.583 -2.421", "Zr 2.670 -0.091 -2.734", "O 1.295 4.138 -1.294", "O 3.871 3.788 -1.294", "O 0.291 1.755 -0.541", "O 2.299 1.755 -2.047", "Zr -0.080 -0.091 0.146", "Zr 2.459 2.583 -0.167", "O 1.221 3.479 1.240", "O 3.793 3.520 1.332", "O 0.567 0.829 1.924", "O 3.067 0.808 0.546", "Zr -0.075 2.572 2.721", "Zr 2.494 -0.102 2.393", "O 1.216 3.936 3.796", "O 3.789 3.930 3.912", "O 0.596 1.618 4.483", "O 3.161 1.623 3.188", "Zr -0.070 -0.100 5.304", "Zr 2.503 2.570 4.972"]}, "run_times": ["r²SCAN+rVV10 relaxation of the unit cell in our DFT code, with starts or steps proposed by the learned potential PET-MAD, and its Berry phases, 2 runs (12 atoms): 42 to 45 s each on 8 vCPUs (AMD EPYC).", "r²SCAN+rVV10 relaxations and elastic bands of a clean wall in our DFT code, with starts or steps proposed by the learned potential PET-MAD and a rough term for long-range fields (120 atoms): 2,002 s on 16 vCPUs (AMD EPYC).", "r²SCAN+rVV10 single points in our DFT code, with a search for lower electronic states (120 atoms): 879 s on 16 vCPUs (AMD EPYC).", "LDA relaxation of the unit cell in our DFT code, with starts or steps proposed by the learned potential PET-MAD, and its Berry phases, 2 runs (12 atoms): 42 to 87 s each on 8 vCPUs (AMD EPYC).", "LDA single points in our DFT code, with a search for lower electronic states (120 atoms): 151 s on 16 vCPUs (AMD EPYC).", "HSE06 relaxation of the unit cell in our DFT code, with starts or steps proposed by the learned potential PET-MAD, 2 runs (12 atoms): 51 to 79 s each on 8 vCPUs (AMD EPYC).", "HSE06 single points in our DFT code, with a search for lower electronic states (120 atoms): 106 s on one H200.", "r²SCAN relaxation of the unit cell in our DFT code, with starts or steps proposed by the learned potential PET-MAD, and its Berry phases, 2 runs (12 atoms): 49 to 94 s each on 8 vCPUs (AMD EPYC).", "r²SCAN relaxations and elastic bands of a clean wall in our DFT code, with starts or steps proposed by the learned potential PET-MAD and a rough term for long-range fields (120 atoms): 1,471 s on 16 vCPUs (AMD EPYC).", "r²SCAN single points in our DFT code, with a search for lower electronic states (120 atoms): 868 s on 16 vCPUs (AMD EPYC).", "PBEsol relaxation of the unit cell in our DFT code, with starts or steps proposed by the learned potential PET-MAD, and its Berry phases, 2 runs (12 atoms): 51 to 74 s each on 8 vCPUs (AMD EPYC).", "PBEsol relaxations and elastic bands of a clean wall in our DFT code, with starts or steps proposed by the learned potential PET-MAD and a rough term for long-range fields (120 atoms): 2,018 s on 16 vCPUs (AMD EPYC).", "PBEsol single points in our DFT code, with a search for lower electronic states (120 atoms): 206 s on 16 vCPUs (AMD EPYC)."]}